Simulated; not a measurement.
{"formula": "VBrCl3", "space_group": "P2_1/m", "property": "relaxed structure and formation energy", "method": {"name": "r²SCAN+U+rVV10 (U = 1 eV on V)", "program": "dft", "known_error": "On oxides and halides with a U in our tests, it missed measured formation enthalpies by 0.03 eV per atom and volumes by 2% on average. Its competing phases and elements may have used any of our builds. Put on one zero, their energies agreed within 0.13 meV per atom in nine of ten, but about one magnetic run in fifty ended in another state."}, "notes": ["A learned potential took the relaxation's first steps, and DFT finished it. No distortion of lower symmetry was looked for, except any that an order of spins or orbitals brings, so the crystal may be unstable against one.", "The hull is built from a list of measured and predicted phases of these elements, in the same method. Most of those were relaxed by a learned potential and then loosely by DFT, which in a few left the potential's cell as it was.", "The energies of the metals with a U, and of O₂, F₂ and Cl₂, each have a shift that is fitted to measured formation enthalpies.", "A label such as Cl1 counts that element's sites, in the structure's order.", "The formation energy is relative to V's fitted energy, solid Br₂ and Cl₂'s fitted energy.", "Our list of phases has no other structure of this formula, so none was compared.", "Its gap is called direct or indirect in the zone of the magnetic cell, which is twice as large as the crystal's primitive cell and folds its bands.", "In our tests on five chlorides and bromides, the gap in r²SCAN with a U was up to 1.5 eV too narrow.", "r²SCAN+U+rVV10 can choose the wrong magnetic order, or give one to a crystal that really has none.", "A U can give moments to a compound with one d electron that really has none, as it does the metal SrVO₃, and VO₂, whose ions really pair."], "caution": "Some of these results are doubtful; see the notes after them.", "structure": {"cell": {"a": 5.398, "b": 7.49, "c": 7.316, "beta": 89.63}, "sites": [["V", "2e", 0.2458, 0.25, 0.2431], ["Br", "2e", 0.4895, 0.25, 0.4969], ["Cl", "2e", 0.4872, 0.25, 0.0098], ["Cl", "4f", 0.012, 0.0191, 0.2471]], "relaxed_in": "r²SCAN+U+rVV10 (U = 1 eV on V)", "before_relaxation": {"source": "a calculated one from the Alexandria database", "space_group": "P2_1/m", "cell": {"a": 5.921, "b": 8.526, "c": 7.86, "beta": 95.27}, "sites": [["V", "2e", 0.2258, 0.25, 0.2546], ["Br", "2e", 0.4678, 0.25, 0.5], ["Cl", "2e", 0.4204, 0.25, 0.0372], ["Cl", "4f", 0.017, 0.0441, 0.251]]}}, "values": {"formation_energy_eV_per_atom": -1.096, "energy_above_hull_meV_per_atom": 103, "band_gap_eV": 0.68, "gap_is_direct": true, "least_direct_gap_eV": 0.68, "density_g_per_cm3": 2.66, "volume_Å3_per_atom": 29.58, "magnetic_order": "antiferromagnetic", "kind_of_order_is_decided_in_this_method": true, "net_moment_μB_per_formula_unit": 0.0, "dimensions_of_bonding": 0, "is_polar": false, "nearest_neighbours_Å": {"V–Cl": 2.14, "V–Br": 2.28}, "neighbours": {"V": "3 Cl at 2.14 Å and 1 Br at 2.28 Å [VCl₃Br tetrahedron]", "Br": "1 V at 2.28 Å", "Cl1": "1 V at 2.14 Å", "Cl2": "1 V at 2.14 Å"}, "lowest_mixture_of_other_formulas": [{"formula": "VCl3", "space_group": "P-1", "share_of_atoms": 0.8, "formation_energy_eV_per_atom": -1.498, "structure_is_from": "the Materials Project"}, {"formula": "Br2", "share_of_atoms": 0.2}], "energy_above_that_mixture_meV_per_atom": 103}, "notes_on_the_results": {"notes": ["The crystal's relaxation moved far from the starting structure.", "The strongest bonds, judged by their lengths, form separate VBrCl₃ groups, and the shortest contact between those is Cl–Cl at 3.63 Å.", "Occupations of the d shells' natural orbitals, out of 1 for each spin, with U = 1 eV on V: V, majority 0.99, 0.36, 0.35, 0.29, 0.28 and minority 0.29 × 2, 0.26, 0.20, 0.14.", "The electrons with a U may settle in several states, and this is the lowest that a search found in this cell."]}, "run_times": {"relaxation_and_ground_state": ["The learned potential PET-OMat, first guess at the structure, which DFT may not use (10 atoms): 10 s on 4 vCPUs (AMD EPYC).", "r²SCAN+U+rVV10 single point, 8 runs (10 atoms): from 12 s (48 k-points, light settings) to 29 s (48 k-points, spin-polarised, light settings) on 4 vCPUs (Intel Xeon), summing to 2.7 min.", "r²SCAN+U+rVV10 single point, 19 runs (spin-polarised): from 7 s to 21 s (both of those: 20 atoms, 24 k-points, light settings) on 16 vCPUs, summing to 4.0 min.", "r²SCAN+U+rVV10 search for the lowest filling of the orbitals, 2 runs (spin-polarised, light settings): 42 s (20 atoms, 4 k-points) and 95 s (10 atoms, 8 k-points) on 4 vCPUs (Intel Xeon).", "r²SCAN+U+rVV10 relaxation, 5 runs (spin-polarised): from 14 s (10 atoms, 72 k-points, 2 steps) to 45 s (20 atoms, 64 k-points, 2 steps) on 16 vCPUs (Intel Xeon), summing to 2.1 min.", "r²SCAN+U+rVV10 single point with band energies, 2 runs (20 atoms, 4×4×4 k-mesh, spin-polarised): 21 s (bands at 7 k-points) and 1.7 min (bands at 130 k-points) on 16 vCPUs (Intel Xeon).", "Together these used 2.5 vCPU-hours."]}}